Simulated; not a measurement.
{"formula": "TaNb2Ir3", "space_group": "P4/mmm", "property": "Mössbauer parameters", "of": {"nucleus": "193Ir"}, "method": {"name": "r²SCAN", "program": "dft", "known_error": "These runs use's own PAW data, which differ from the ground state's."}, "notes": ["Spin–orbit coupling is left out, which can move the gradients at and beside Ta and Ir. In our tests it moved some heavy elements' by next to nothing, and Bi's in Bi₂Se₃ by over half."], "caution": "Some of these results are doubtful; see the notes after them.", "values": {"sites": {"Ir1": {"isomer_shift_mm_per_s": 1.11, "quadrupole_splitting_mm_per_s": 0.84, "Vzz_1e21_V_per_m2": 5.44, "asymmetry": 0, "Vzz_axis": "along c"}, "Ir2": {"isomer_shift_mm_per_s": 1.01, "quadrupole_splitting_mm_per_s": 0.85, "Vzz_1e21_V_per_m2": 5.49, "asymmetry": 0, "Vzz_axis": "along c"}}, "mean_isomer_shift_mm_per_s": 1.05}, "structure": {"cell": {"a": 2.865, "c": 11.581}, "sites": [["Ta", "1a", 0, 0, 0], ["Nb", "2g", 0, 0, 0.3334], ["Ir", "1d", 0.5, 0.5, 0.5], ["Ir", "2h", 0.5, 0.5, 0.164]], "relaxed_in": "r²SCAN", "starting_structure": "a calculated one from the Alexandria database"}, "ground_state": {"method": "r²SCAN", "program": "dft", "energy_above_hull_meV_per_atom": 14, "magnetic_order": "none"}, "notes_on_the_results": {"notes": ["The parameters are for atoms at rest. Velocities are for the γ ray of 73 keV. The splitting has the sign of eQVzz, for the ground level's tabulated quadrupole moment Q of +751 mb (Stone, IAEA, INDC(NDS)-0833, 2021). A site's number counts its element's sites in the structure's order.", "At Ir1, a coarser mesh of k-points changes the quadrupole splitting by 0.13 mm/s.", "At Ir2, a coarser mesh of k-points changes the quadrupole splitting by 0.05 mm/s.", "By Löwdin's projections in the DFT code, Ir1's d orbitals hold 7.91 electrons, and dxy + dx²−y² − (dxz + dyz)/2 − dz² is +0.01, with z along the axis of Vzz; Ir2's d orbitals hold 7.92 electrons, and dxy + dx²−y² − (dxz + dyz)/2 − dz² is −0.01, with z along the axis of Vzz. These counts move charge from anions to cations, so they compare only between sites with like neighbours, and to about 0.03 electron. A positive imbalance makes Vzz more positive, but uneven p orbitals, which aren't counted, often outweigh it.", "The isomer shift is against Ir metal, from the density at the nucleus by a straight line that is fitted to the measured shifts of 7 sites. So few sites make the known error itself unsure, and five of them are complex ions, which we calculated in salts of our own choice."]}, "run_times": {"this_property": ["r²SCAN single point with electric field gradients (6 atoms, 3,920 k-points): 96 s on 4 vCPUs (Intel Xeon).", "r²SCAN single point with electric field gradients on a coarser k-mesh as a check (6 atoms, 1,936 k-points): 34 s on 4 vCPUs (Intel Xeon).", "r²SCAN single point (6 atoms, 864 k-points): 14 s on 4 vCPUs (AMD EPYC).", "Together these used 9.6 vCPU-minutes."]}}